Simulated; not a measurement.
{"formula": "Sc3MoMn8", "space_group": "P1", "property": "plasma frequency and Fermi velocity", "method": {"name": "r²SCAN", "program": "The DFT code and BoltzTraP2 26.3.1", "known_error": "In our tests on 28 metals, its plasma frequencies missed the measured ones by 13% in the median and were mostly too high, most of all in the magnets Fe and FeSn, at 1.7 and 2.6 times the measured."}, "notes": ["BoltzTraP2 interpolated the bands from 2146 irreducible k-points. The sums over the Fermi surface are at 300 K, without spin–orbit coupling. The plasma frequency is Drude's, unscreened. All electrons are taken to have one mean free path λ, which isn't calculated. Correlations that make electrons heavier are left out.", "These are the figures of the magnetic order that is given, and can change much with that order.", "The remaining notes are on the crystal's structure and ground state.", "r²SCAN can give a metal moments that are too large, or that the real one lacks, and can choose the wrong order.", "r²SCAN's large moments on Mn made several metals' volumes over 5% too large in our tests."], "structure": {"cell": {"a": 5.13, "b": 5.136, "c": 8.881, "alpha": 73.27, "beta": 89.33, "gamma": 60.26}, "sites": [["Sc", "1a", 0, 0, 0], ["Sc", "1a", 0.1257, 0.7515, 0.3792], ["Sc", "1a", 0.4945, 0.0215, 0.5168], ["Mo", "1a", 0.6118, 0.7988, 0.8794], ["Mn", "1a", 0.0526, 0.3882, 0.7101], ["Mn", "1a", 0.0549, 0.3723, 0.187], ["Mn", "1a", 0.0639, 0.8911, 0.6958], ["Mn", "1a", 0.3108, 0.39, 0.9438], ["Mn", "1a", 0.5603, 0.8865, 0.1915], ["Mn", "1a", 0.561, 0.404, 0.7016], ["Mn", "1a", 0.5679, 0.3933, 0.1788], ["Mn", "1a", 0.8072, 0.3895, 0.4449]], "relaxed_in": "r²SCAN", "starting_structure": "a calculated one from the Alexandria database"}, "values": {"plasma_frequency_eV": 1.07, "rms_fermi_velocity_1e5_m_per_s": 0.96, "resistivity_times_mean_free_path_1e-16_ohm_m2": 45.1, "lowest_plasma_frequency_eV": 0.93, "highest_plasma_frequency_eV": 1.17, "resistivity_times_mean_free_path_along_best_axis_1e-16_ohm_m2": 39.6, "resistivity_times_mean_free_path_along_worst_axis_1e-16_ohm_m2": 54.8}, "ground_state": {"method": "r²SCAN", "program": "dft", "energy_above_hull_meV_per_atom": 62, "magnetic_order": "antiferromagnetic"}, "notes_on_the_results": {"notes": ["The plasma frequency is 1.17 eV at 12° from b, 1.08 at 19° from [10−1] and 0.93 at 21° from [1−11], with a root mean square of 1.07. On their own k-mesh, these sums have 0.76 states per eV and atom at the Fermi level.", "The resistivity times λ is 39.6 × 10⁻¹⁶ Ω m² at 14° from b, 43.6 at 21° from [10−1] and 54.8 at 20° from [1−11], with a harmonic mean of 45.1.", "The remaining notes are on the crystal's structure and ground state.", "The crystal's relaxation began in space group R3m with 12 atoms in the primitive cell, and didn't keep that symmetry."]}, "run_times": {"this_property": ["r²SCAN single point with band energies, 19 runs (24 atoms, 240 k-points, spin-polarised): from 2.5 min (bands at 110 k-points) to 5.7 min (bands at 268 k-points) on 16 vCPUs (AMD EPYC), summing to 80 min.", "BoltzTraP2, band interpolation and Boltzmann transport, 4 runs (24 atoms, 24 bands): from 5 s (110 irreducible k-points) to 26 s (2,146 irreducible k-points) on 4 vCPUs (AMD EPYC), summing to 44 s.", "Together these used 21 vCPU-hours."]}}